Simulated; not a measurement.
{"formula": "RbSH", "space_group": "P2_1/m", "property": "electric field gradients and quadrupole couplings", "method": {"name": "r²SCAN+rVV10", "program": "dft", "known_error": "In our tests on 74 crystals, 83 quadrupole couplings of various elements lay typically 10% from the measured ones, and within 25% four times in five, though small ones can be far off."}, "notes": ["The gradients are for atoms at rest. Vzz is the tensor's principal value of largest size. A coupling is the size of eQVzz/h, for the isotope's tabulated quadrupole moment Q (Stone, IAEA, INDC(NDS)-0833, 2021).", "Our tests had no ²H.", "The remaining notes are on the crystal's structure and ground state.", "A real form can lie above another if it is made at high pressure or temperature. DFT can also misrank two forms, as r²SCAN puts rutile above anatase, and hcp Co above bcc.", "The gap in r²SCAN+rVV10 is typically 20 to 30% too narrow, by our tests."], "structure": {"cell": {"a": 4.498, "b": 5.12, "c": 6.825, "beta": 102.24}, "sites": [["Rb", "2e", 0.2329, 0.25, 0.2619], ["H", "2e", 0.5278, 0.25, 0.8985], ["S", "2e", 0.2644, 0.25, 0.761]], "relaxed_in": "r²SCAN+rVV10", "starting_structure": "a calculated one from the Materials Project"}, "values": {"sites": {"Rb": {"Vzz_1e21_V_per_m2": 0.93, "asymmetry": 0.24, "Vzz_axis": "at 81° to the line to its nearest atom, an H", "isotope": "87Rb", "quadrupole_coupling_size_MHz": 3.01, "highest_NQR_line_MHz": 1.52}, "H": {"Vzz_1e21_V_per_m2": 2.29, "asymmetry": 0.01, "isotope": "2H", "quadrupole_coupling_size_MHz": 0.158, "highest_NQR_line_MHz": 0.119}, "S": {"Vzz_1e21_V_per_m2": 19.7, "asymmetry": 0.0, "isotope": "33S", "quadrupole_coupling_size_MHz": 33.0, "highest_NQR_line_MHz": 16.5}}}, "ground_state": {"method": "r²SCAN+rVV10", "program": "dft", "energy_above_hull_meV_per_atom": 13, "magnetic_order": "none"}, "notes_on_the_results": {"notes": ["The remaining notes are on the crystal's structure and ground state.", "The crystal lies 13 meV per atom above another structure of this formula, one built by analogy with a form of CsHS, in space group I4/m."]}, "run_times": {"this_property": ["r²SCAN+rVV10 single point with electric field gradients (6 atoms, 270 k-points): 7 s on 4 vCPUs (AMD EPYC)."]}}